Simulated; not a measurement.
{"formula": "BaSrRh2Si2", "space_group": "P4mm", "property": "relaxed structure and formation energy", "method": {"name": "r²SCAN+rVV10", "program": "dft", "known_error": "On layered crystals in our tests, it missed measured formation enthalpies by 0.08 eV per atom and volumes by 1.9% on average. Its competing phases and elements may have used one too. Put on one zero, their energies agreed within 0.13 meV per atom in nine of ten, but about one magnetic run in fifty ended in another state."}, "notes": ["A learned potential took the relaxation's first steps, and DFT finished it. No distortion of lower symmetry was looked for, except any that an order of spins or orbitals brings, so the crystal may be unstable against one.", "The hull is built from a list of measured and predicted phases of these elements, in the same method. Most of those were relaxed by a learned potential and then loosely by DFT, which in a few left the potential's cell as it was.", "In our tests the cohesive energies of 22 transition metals missed by 0.4 eV per atom on average, and a compound carries its elements' errors in proportion.", "The states at the Fermi level are averaged over about 0.1 eV.", "A label such as Si1 counts that element's sites, in the structure's order.", "Our list of phases has no other structure of this formula, so none was compared."], "values": {"formation_energy_eV_per_atom": -0.835, "energy_above_hull_meV_per_atom": 2, "cohesive_energy_eV_per_atom": 5.08, "band_gap_eV": 0.0, "states_at_fermi_level_per_eV_per_atom": 0.47, "unenhanced_sommerfeld_coefficient_mJ_per_K2_per_mol_of_atoms": 1.1, "density_g_per_cm3": 5.18, "volume_Å3_per_atom": 25.99, "magnetic_order": "none", "dimensions_of_bonding": 2, "is_polar": true, "nearest_neighbours_Å": {"Rh–Si": 2.37, "Sr–Si": 3.24, "Ba–Si": 3.37}, "neighbours": {"Ba": "4 Si at 3.37 Å, 4 Rh at 3.59 Å and 4 Ba at 4.08 Å", "Sr": "4 Si at 3.24 Å, 4 Rh at 3.37 Å and 4 Sr at 4.08 Å [1 more Si at 3.90 Å]", "Rh": "4 Si at 2.37 Å, 4 Rh at 2.88 Å, 2 Sr at 3.37 Å and 2 Ba at 3.59 Å", "Si1": "4 Rh at 2.37 Å and 4 Sr at 3.24 Å", "Si2": "4 Rh at 2.37 Å and 4 Ba at 3.37 Å"}, "shortest_distances_of_other_pairs_Å": {"Si–Si": 3.76}, "lowest_mixture_of_other_formulas": [{"formula": "BaRhSi", "space_group": "P4/nmm", "share_of_atoms": 0.5, "formation_energy_eV_per_atom": -0.84, "structure_is_from": "OQMD"}, {"formula": "SrRhSi", "space_group": "P4/nmm", "share_of_atoms": 0.5, "formation_energy_eV_per_atom": -0.832, "structure_is_from": "OQMD"}], "energy_above_that_mixture_meV_per_atom": 2}, "structure": {"cell": {"a": 4.079, "c": 9.373}, "sites": [["Ba", "1a", 0, 0, 0], ["Sr", "1b", 0.5, 0.5, 0.3985], ["Rh", "2c", 0.5, 0, 0.6853], ["Si", "1a", 0, 0, 0.557], ["Si", "1b", 0.5, 0.5, 0.8141]], "relaxed_in": "r²SCAN+rVV10", "before_relaxation": {"source": "a calculated one from the Open Quantum Materials Database", "space_group": "P4mm", "cell": {"a": 4.115, "c": 9.39}, "sites": [["Ba", "1a", 0, 0, 0], ["Sr", "1b", 0.5, 0.5, 0.3978], ["Rh", "2c", 0.5, 0, 0.6835], ["Si", "1a", 0, 0, 0.5535], ["Si", "1b", 0.5, 0.5, 0.8138]]}}, "notes_on_the_results": {"notes": ["The strongest bonds, judged by their lengths, form layers, and the shortest contact between those is Ba–Sr at 4.72 Å.", "The formation energy is relative to bcc Ba, fcc Sr (ferromagnetic in r²SCAN+rVV10, unlike the real metal; the moments lower that metal by about 8 meV per Sr atom), fcc Rh and diamond Si.", "No lower state came from starting with parallel spins."]}, "run_times": {"relaxation_and_ground_state": ["The learned potential PET-MAD, first guess at the structure, which DFT may not use (6 atoms): 12 s on 4 vCPUs (AMD EPYC).", "r²SCAN+rVV10 single point, 4 runs (6 atoms): from 10 s (196 k-points, light settings) to 18 s (196 k-points, spin-polarised, light settings) on 4 vCPUs (AMD EPYC), summing to 57 s.", "r²SCAN+rVV10 relaxation (6 atoms, 256 k-points, 6 steps): 31 s on 4 vCPUs (AMD EPYC).", "r²SCAN+rVV10 relaxation (6 atoms, 576 k-points, 5 steps): 17 s on 16 vCPUs (AMD EPYC).", "r²SCAN+rVV10 single point with band energies (6 atoms, 294 k-points, bands at 148 k-points): 12 s on 16 vCPUs (AMD EPYC).", "Together these used 14 vCPU-minutes."]}}